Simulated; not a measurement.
{"formula": "SiC", "space_group": "R3m", "property": "point defect", "of": {"defect": "P on C's site", "site": ["C", "3a", 0, 0, 0.25]}, "method": {"name": "HSE06 supercell at one k-point, with the atoms held where r²SCAN left them after a search in PBEsol, and corrected for its size", "program": "VASP 6.6.1, with our DFT code for the band gap and the permittivities, and pydefect 0.10.1 for the correction", "known_error": "Twenty donors' levels were 0.13 eV from measured ones on average, but the eight deeper than 0.1 eV were 0.3 off and the worst 1.2."}, "notes": ["The remaining notes are on the crystal's structure and ground state.", "The gap in r²SCAN is typically 20 to 30% too narrow, by our tests."], "caution": "Some of these results are doubtful; see the notes after them.", "values": {"stable_charges": null, "transition_levels": null}, "structure": {"cell": {"a": 3.078, "c": 68.004}, "sites": [["Si", "3a", 0, 0, 0], ["Si", "3a", 0, 0, 0.0741], ["Si", "3a", 0, 0, 0.1482], ["Si", "3a", 0, 0, 0.2223], ["Si", "3a", 0, 0, 0.2963], ["Si", "3a", 0, 0, 0.4445], ["Si", "3a", 0, 0, 0.5926], ["Si", "3a", 0, 0, 0.7037], ["Si", "3a", 0, 0, 0.8519], ["C", "3a", 0, 0, 0.0278], ["C", "3a", 0, 0, 0.1019], ["C", "3a", 0, 0, 0.1759], ["C", "3a", 0, 0, 0.25], ["C", "3a", 0, 0, 0.3241], ["C", "3a", 0, 0, 0.4723], ["C", "3a", 0, 0, 0.6205], ["C", "3a", 0, 0, 0.7316], ["C", "3a", 0, 0, 0.8797]], "relaxed_in": "r²SCAN", "starting_structure": "a measured one from the Crystallography Open Database"}, "ground_state": {"method": "r²SCAN", "program": "our DFT code", "energy_above_hull_meV_per_atom": 0, "magnetic_order": "none"}, "notes_on_the_results": {"notes": ["Charges from +1 to −1 were calculated, in a supercell of 162 atoms whose images lie 9.2 Å apart. There, at one mean-value k-point, away from Γ, VASP relaxed twelve defect structures with PBEsol, and then, with r²SCAN, the best at each charge that the defect held. A relaxation stops, often at its first step in the second functional, once it is predicted to gain under 4 meV more in the first or 8 meV in the second, and that gain is counted. One that runs out of steps may have up to 50 meV left. The size correction (after Kumagai and Oba) uses a static permittivity of 9.8 to 10.3 by axis. Of three sites it is on the one that is lowest at a charge of +1, by 0.04 and 0.08 eV in PBEsol. Its other charges were started only there, and on another site its levels may differ. Of the nine sites that C has, only three were calculated.", "VASP then ran HSE06 on two of the defect's structures and on the perfect cell, with the atoms held. Those are the states that were stable in r²SCAN or might become so, and the hybrid hasn't tested any other charge. The valence-band top is the perfect cell's highest level, moved by r²SCAN's step from its k-point to the true top, and the gap of 2.9 eV is HSE06's by our DFT code.", "Its levels in HSE06 aren't settled, since not every run finished soundly.", "Counting from the valence-band top, the study from r²SCAN's energies, in the same gap, has (+1/0) shallow, about 0.055 eV from the conduction-band bottom by a hydrogen-like model.", "These further numbers aren't settled. HSE06 has only a state at a charge of +1, and so no level."]}, "run_times": {"this_property": ["Our DFT code, r²SCAN single point (18 atoms, 64 k-points): 4 s on 4 vCPUs (Intel Xeon 6975P-C).", "Our DFT code, HSE06 single point with band energies (18 atoms, 64 k-points, bands at 2 k-points): 58 s on 16 vCPUs (Intel Xeon).", "Our DFT code, r²SCAN single point with band energies (18 atoms, 100 k-points, bands at 4 k-points): 8 s on 4 vCPUs (AMD EPYC).", "Our DFT code, r²SCAN DFPT Γ-point phonons, permittivity and Born charges with their ground state (18 atoms, 64 k-points, further k-points of its own for the field's response): 91 s on 4 vCPUs (Intel Xeon 6975P-C).", "pydefect, finite-size charge corrections, 12 runs: 2 to 4 s each on 4 vCPUs (AMD EPYC), summing to 41 s.", "Its runs, timed or not, include those on the perfect crystal, and the semilocal search for the defect's structures."]}}